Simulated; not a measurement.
{"property": "migration barrier of a dopant or an impurity", "host": "AlN", "host_structure": "wurtzite", "guest": "Li", "defect": "interstitial Li", "charge": 1, "unpaired_electrons": 0, "choice_of_charge": "Only this charge was tried. It needn't be the stable one at a given Fermi level.", "definition": "The highest point of the lowest path that was found on which the guest can travel without end in at least one direction, counted from the defect's lowest form (a form is a relaxed local minimum), at a fixed charge and spin. As for diffusion in equilibrium, the path needn't pass through that form, though a guest that starts there has to get out of it first. The guest may take a host atom's site while that atom stays beside it (within 3.3 Å for the lowest form, unless the path has a lower one, and about 4.7 Å on the way, or 0.3 Å more in the larger cell). It leaves out the energy to form the defect, and any trapping at others.", "method": "Plane-wave PAW DFT in our DFT code, on the host's r²SCAN lattice, with the supercell fixed and all atoms free. Forms were relaxed from many starts and joined by climbing-image elastic bands, in r²SCAN at 420 eV, in 96 sites with one mean-value k-point. The search then went on from its low forms and hops in 300 sites with the Γ point. In all it took 44 relaxations and 19 bands in r²SCAN. r²SCAN's barrier is from single points on the deciding structures, at 520 eV with one mean-value k-point. HSE06's adds to each of those the change from r²SCAN to HSE06 in the 96-site cell, where both relaxed the forms and the bands. HSE06 had no search of its own. The barrier has no spin polarisation. Single points at 420 eV, with the searches' k-points, then tested the lowest form and the highest saddle against r²SCAN's triplet and, if that lay under 2.5 eV above, against a start with opposite spins. Warnings about magnetism can come from those. A charged cell has a uniform background, and no correction, which would nearly cancel in a barrier. There is no zero-point, thermal, spin–orbit or added dispersion term.", "known_errors": "Against measured barriers of interstitials, r²SCAN missed 13 in covalent semiconductors, mostly silicon, by 0.11 eV on average (at worst 0.75 too low); 5 of H, Li and He in TiO₂, SnO₂ and In₂O₃ by 0.42 eV on average (at worst 1.15 too low); and 10 loosely measured ones, most in nitrides, by 0.43 eV on average (at worst 1.15 too low). HSE06 did about as well. None was of a halogen or in HfO₂, ZrO₂ or Al₂O₃, and a measured barrier can include trapping or be along a harder direction. The search can miss a lower form or path. A second one, with other random starts and twice the effort, moved 3 of 97 barriers by over 0.1 eV. VASP, on the same structures, came within 0.02 eV of 18 r²SCAN barriers of closed-shell defects in hosts with a gap, on average, and 0.11 at worst.", "migration_barrier_eV": {"r2SCAN": 1.44, "HSE06": 1.42}, "r2SCAN_barrier_is_for_travel": "along [0 0 1]", "directions": {"about": "These are r²SCAN's as relaxed, and those by extent count from form A. Directions and planes are in the conventional cell, and stand for their equivalents, which together may span more dimensions than one path does. All but the lowest had a lighter search, and so are upper bounds.", "r2SCAN_barriers_by_extent_of_travel_eV": {"along [0 0 1]": 1.44, "in all three dimensions": 1.79}}, "path": {"about": "Structures and energies here are r²SCAN's as relaxed, before the final single points, and energies count from form A. A letter stands for all of a form's copies by symmetry, and a hop may be taken either way. Up to five of the lowest forms are listed, with those on the path. Other atoms than those named may lie well off their sites.", "forms": {"A": {"r2SCAN_energy_eV": 0.0, "is": "Li between the sites. Nearest to the guest are 3 N at 1.92 Å and 6 Al at 2.24 to 2.36 Å."}, "B": {"r2SCAN_energy_eV": 1.67, "is": "Li between the sites. Nearest to the guest are 1 N at 1.68 Å, 1 Al at 1.84 Å and 3 N at 1.93 Å."}}, "hops": [{"hop": 1, "between": ["A", "A"], "largest_moves": "Li by 2.5 Å", "r2SCAN_energies_along_it_eV": [0.0, 0.66, 1.44, 1.07, 0.29, 0.0], "is_the_highest": true}], "a_sequence_of_hops_that_repeats": [1], "at_the_highest_saddle": "Nearest to the guest are 3 N at 1.81 Å and 3 Al at 2.03 Å."}, "r2SCAN_as_relaxed_by_sites_in_the_supercell_eV": {"96": 1.43, "300": 1.44, "96, for the larger cell's form and saddle": 1.43}, "structures": {"about": "The cells are the host's r²SCAN ones. The atoms are those within 4.5 Å of the guest, in Å from it, as r²SCAN relaxed them. The saddle needn't lie beside the lowest form.", "space_group": "P6_3mc (186)", "conventional_cell_ang": [[3.107, 0.0, 0.0], [-1.553, 2.69, 0.0], [0.0, 0.0, 4.978]], "supercell_ang": [[0.0, 0.0, 14.935], [15.533, 0.0, 0.0], [-7.767, 13.452, 0.0]], "lowest_form": ["Li 0.00 0.00 0.00", "N -1.52 -0.88 0.77", "N 0.00 1.76 0.77", "N 1.52 -0.88 0.77", "Al 0.00 1.90 -1.19", "Al 1.64 -0.95 -1.19", "Al -1.64 -0.95 -1.19", "Al -1.61 0.93 1.44", "Al 0.00 -1.86 1.44", "Al 1.61 0.93 1.44", "N 0.00 -1.77 -1.67", "N 1.53 0.89 -1.67", "N -1.54 0.89 -1.67", "N -3.12 1.80 0.80", "N 0.00 -3.61 0.80", "N 3.12 1.80 0.80", "Al -3.11 1.80 -1.10", "Al 0.00 -3.59 -1.10", "Al 3.11 1.80 -1.10", "N -1.56 0.90 3.31", "N 1.56 0.90 3.31", "N 0.00 -1.80 3.31", "Al -3.10 -1.79 1.39", "Al 0.00 3.58 1.39", "Al 3.10 -1.79 1.39", "Al -1.56 0.90 -3.59", "Al 0.00 -1.80 -3.59", "Al 1.56 0.90 -3.59", "N 3.16 -1.82 -1.71", "N -3.16 -1.82 -1.71", "N 0.00 3.64 -1.71", "Al -1.56 -0.90 3.90", "Al 0.00 1.80 3.90", "Al 1.56 -0.90 3.90"], "highest_saddle": ["Li 0.00 0.00 0.00", "N -1.53 0.88 -0.39", "N 1.53 0.88 -0.39", "N 0.00 -1.77 -0.39", "Al 0.00 2.02 0.19", "Al -1.75 -1.01 0.19", "Al 1.75 -1.01 0.19", "N 0.00 1.81 2.06", "N -1.57 -0.91 2.06", "N 1.57 -0.91 2.06", "Al 1.56 0.90 -2.33", "Al -1.56 0.90 -2.33", "Al 0.00 -1.80 -2.33", "Al -1.56 0.90 2.65", "Al 1.56 0.90 2.65", "Al 0.00 -1.81 2.65", "N 0.00 1.80 -2.89", "N -1.56 -0.90 -2.89", "N 1.56 -0.90 -2.89", "Al -3.11 1.80 0.17", "Al 0.00 -3.60 0.17", "Al 3.11 1.80 0.17", "N 0.00 3.69 -0.45", "N -3.20 -1.85 -0.45", "N 3.20 -1.85 -0.45", "N -3.11 1.79 2.06", "N 0.00 -3.59 2.06", "N 3.11 1.79 2.06", "Al 0.00 3.62 -2.36", "Al -3.13 -1.81 -2.36", "Al 3.13 -1.81 -2.36", "Al 0.00 3.61 2.68", "Al -3.13 -1.81 2.68", "Al 3.13 -1.81 2.68"]}, "warnings_in_any_run_including_those_set_aside": {"cutoff_below_recommended": "The cutoff of 420 eV is below the recommended 500 eV.", "lost_moment": "An atom or the cell lost its initial magnetic moment."}, "run_times": ["a first look at one charge, with several r²SCAN relaxations side by side, in our DFT code (97 atoms): 92 s on 16 vCPUs (AMD EPYC).", "a stretch of the search, which is many r²SCAN relaxations and elastic bands, in our DFT code, 2 runs (97 to 301 atoms): 490 to 685 s each on 16 vCPUs (AMD EPYC).", "r²SCAN single point, in our DFT code, 2 runs (97 atoms): 12 s each on 16 vCPUs (AMD EPYC).", "r²SCAN single point, at the higher cutoff and on the finer mesh, in our DFT code, 2 runs (301 atoms): 50 s each on 16 vCPUs (AMD EPYC).", "relaxations in r²SCAN and then in HSE06, in our DFT code (97 atoms): 44 s on 16 vCPUs (AMD EPYC).", "elastic bands in r²SCAN and then in HSE06, with their ends' relaxations, in our DFT code (97 atoms): 149 s on 16 vCPUs (AMD EPYC).", "HSE06 single point, in our DFT code (97 atoms): 42 s on 16 vCPUs (AMD EPYC).", "r²SCAN single points that test a closed shell against spin-polarised states, in our DFT code, 3 runs (97 to 301 atoms): 34 to 110 s each on 16 vCPUs (AMD EPYC)."]}